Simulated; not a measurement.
{"series": "Ions by the loss of F from PFX, in the gas", "what_changes": "the ligand X", "about": "These values are gathered from the members' own records, and the series may have further members that aren't given here. A pair of members is compared in the methods that have both. The methods disagree on it if two put it in opposite orders, each by more than any stated margin, and it's otherwise too close to tell if one is within that margin. Signs are counted likewise. A percentage is null where the mean size is within the margin. Agreement between methods doesn't show that they're right.", "quantities": [{"quantity": "the threshold at 0 K of dissociative attachment, with the electron on what is lost, in eV", "methods_and_checks": ["A threshold is the least energy that an electron has to bring for the parts at rest, with no barrier or resonance calculated, and a negative one means that the step gives out energy. Single points in PySCF, in a triple-zeta basis with diffuse functions (quadruple zeta for CCSD(T)), on ωB97X-D3(BJ) structures, with a shared spin–orbit shift and, unless the value is vertical, zero-point energy. A member may never have been made. Each ion has the lowest form that any start reached. Other isomers weren't searched for, and may lie lower. Thresholds of attachment aren't checked against measurements."], "members": [{"member": "e⁻ + PHF → PH + F⁻ (X = H)", "ωB97M-V": 1.44, "PBE0-D3(BJ)": 1.39, "r²SCAN-D4": 1.39, "B2GP-PLYP-D3(BJ)": 1.28, "CCSD(T)": 1.29}, {"member": "e⁻ + PF2 → PF + F⁻ (X = F)", "ωB97M-V": 1.87, "PBE0-D3(BJ)": 1.81, "r²SCAN-D4": 1.82, "B2GP-PLYP-D3(BJ)": 1.7, "CCSD(T)": 1.73}, {"member": "e⁻ + PFCl → PCl + F⁻ (X = Cl)", "ωB97M-V": 1.59, "PBE0-D3(BJ)": 1.53, "r²SCAN-D4": 1.55, "B2GP-PLYP-D3(BJ)": 1.42, "CCSD(T)": 1.44}, {"member": "e⁻ + PFBr → PBr + F⁻ (X = Br)", "ωB97M-V": 1.53, "PBE0-D3(BJ)": 1.48, "r²SCAN-D4": 1.5, "B2GP-PLYP-D3(BJ)": 1.36, "CCSD(T)": 1.38}], "agreement": {"margin": 0.05, "all methods": {"on_each_member's_sign": {"agree": 4, "disagree": 0}, "on_each_pair's_order": {"agree": 5, "disagree": 0, "too_close_to_tell": 1}}, "PBE0-D3(BJ) against ωB97M-V": {"on_each_member's_sign": {"agree": 4, "disagree": 0}, "on_each_pair's_order": {"agree": 5, "disagree": 0, "too_close_to_tell": 1}, "mean_difference": -0.055, "mean_absolute_difference_as_percent_of_the_mean_size": 3.4, "mean_absolute_difference_in_changes_between_members_as_percent_of_their_mean_size": 3.0}, "r²SCAN-D4 against ωB97M-V": {"on_each_member's_sign": {"agree": 4, "disagree": 0}, "on_each_pair's_order": {"agree": 5, "disagree": 0, "too_close_to_tell": 1}, "mean_difference": -0.0425, "mean_absolute_difference_as_percent_of_the_mean_size": 2.6, "mean_absolute_difference_in_changes_between_members_as_percent_of_their_mean_size": 5.2}, "B2GP-PLYP-D3(BJ) against ωB97M-V": {"on_each_member's_sign": {"agree": 4, "disagree": 0}, "on_each_pair's_order": {"agree": 6, "disagree": 0}, "mean_difference": -0.168, "mean_absolute_difference_as_percent_of_the_mean_size": 10.4, "mean_absolute_difference_in_changes_between_members_as_percent_of_their_mean_size": 2.2}, "CCSD(T) against ωB97M-V": {"on_each_member's_sign": {"agree": 4, "disagree": 0}, "on_each_pair's_order": {"agree": 6, "disagree": 0}, "mean_difference": -0.148, "mean_absolute_difference_as_percent_of_the_mean_size": 9.2, "mean_absolute_difference_in_changes_between_members_as_percent_of_their_mean_size": 2.2}}}, {"quantity": "the threshold at 0 K of dissociative ionisation, in eV", "methods_and_checks": ["A threshold is the least energy that an electron has to bring for the parts at rest, with no barrier or resonance calculated, and a negative one means that the step gives out energy. Single points in PySCF, in a triple-zeta basis with diffuse functions (quadruple zeta for CCSD(T)), on ωB97X-D3(BJ) structures, with a shared spin–orbit shift and, unless the value is vertical, zero-point energy. A member may never have been made. Each ion has the lowest form that any start reached. Other isomers weren't searched for, and may lie lower. The check that follows covers only the members that are marked as within it. On 16 measured thresholds of dissociative ionisation (of halomethanes, three hydrides and three carbonyls), ωB97M-V is off by a mean of 0.25 eV (2.1%), which passes the limit of 3% that was set beforehand, as do its trends."], "members": [{"member": "e⁻ + PHF → PH⁺ + F + 2 e⁻ (X = H)", "ωB97M-V": 14.74, "PBE0-D3(BJ)": 14.86, "r²SCAN-D4": 15.06, "B2GP-PLYP-D3(BJ)": 14.7, "CCSD(T)": 14.76}, {"member": "e⁻ + PFCl → PCl⁺ + F + 2 e⁻ (X = Cl)", "ωB97M-V": 13.96, "PBE0-D3(BJ)": 14.02, "r²SCAN-D4": 14.15, "B2GP-PLYP-D3(BJ)": 13.93, "CCSD(T)": 13.96}, {"member": "e⁻ + PFBr → PBr⁺ + F + 2 e⁻ (X = Br)", "ωB97M-V": 13.73, "PBE0-D3(BJ)": 13.75, "r²SCAN-D4": 13.87, "B2GP-PLYP-D3(BJ)": 13.66, "CCSD(T)": 13.69}], "agreement": {"margin": 0.05, "all methods": {"on_each_member's_sign": {"agree": 3, "disagree": 0}, "on_each_pair's_order": {"agree": 3, "disagree": 0}}, "PBE0-D3(BJ) against ωB97M-V": {"on_each_member's_sign": {"agree": 3, "disagree": 0}, "on_each_pair's_order": {"agree": 3, "disagree": 0}, "mean_difference": 0.0667, "mean_absolute_difference_as_percent_of_the_mean_size": 0.5, "mean_absolute_difference_in_changes_between_members_as_percent_of_their_mean_size": 9.9}, "r²SCAN-D4 against ωB97M-V": {"on_each_member's_sign": {"agree": 3, "disagree": 0}, "on_each_pair's_order": {"agree": 3, "disagree": 0}, "mean_difference": 0.217, "mean_absolute_difference_as_percent_of_the_mean_size": 1.5, "mean_absolute_difference_in_changes_between_members_as_percent_of_their_mean_size": 17.8}, "B2GP-PLYP-D3(BJ) against ωB97M-V": {"on_each_member's_sign": {"agree": 3, "disagree": 0}, "on_each_pair's_order": {"agree": 3, "disagree": 0}, "mean_difference": -0.0467, "mean_absolute_difference_as_percent_of_the_mean_size": 0.3, "mean_absolute_difference_in_changes_between_members_as_percent_of_their_mean_size": 4.0}, "CCSD(T) against ωB97M-V": {"on_each_member's_sign": {"agree": 3, "disagree": 0}, "on_each_pair's_order": {"agree": 3, "disagree": 0}, "mean_difference": -0.00667, "mean_absolute_difference_as_percent_of_the_mean_size": 0.1, "mean_absolute_difference_in_changes_between_members_as_percent_of_their_mean_size": 5.9}}}, {"quantity": "the threshold at 0 K of dissociative attachment, with the electron on what remains, in eV", "methods_and_checks": ["A threshold is the least energy that an electron has to bring for the parts at rest, with no barrier or resonance calculated, and a negative one means that the step gives out energy. Single points in PySCF, in a triple-zeta basis with diffuse functions (quadruple zeta for CCSD(T)), on ωB97X-D3(BJ) structures, with a shared spin–orbit shift and, unless the value is vertical, zero-point energy. A member may never have been made. Each ion has the lowest form that any start reached. Other isomers weren't searched for, and may lie lower. Thresholds of attachment aren't checked against measurements."], "members": [{"member": "e⁻ + PHF → PH⁻ + F (X = H)", "ωB97M-V": 3.75, "PBE0-D3(BJ)": 3.65, "r²SCAN-D4": 3.7, "B2GP-PLYP-D3(BJ)": 3.74, "CCSD(T)": 3.67}, {"member": "e⁻ + PFCl → PCl⁻ + F (X = Cl)", "ωB97M-V": 3.75, "PBE0-D3(BJ)": 3.67, "r²SCAN-D4": 3.78, "B2GP-PLYP-D3(BJ)": 3.7, "CCSD(T)": 3.65}, {"member": "e⁻ + PFBr → PBr⁻ + F (X = Br)", "ωB97M-V": 3.56, "PBE0-D3(BJ)": 3.49, "r²SCAN-D4": 3.61, "B2GP-PLYP-D3(BJ)": 3.52, "CCSD(T)": 3.45}], "agreement": {"margin": 0.05, "all methods": {"on_each_member's_sign": {"agree": 3, "disagree": 0}, "on_each_pair's_order": {"agree": 2, "disagree": 0, "too_close_to_tell": 1}}, "PBE0-D3(BJ) against ωB97M-V": {"on_each_member's_sign": {"agree": 3, "disagree": 0}, "on_each_pair's_order": {"agree": 2, "disagree": 0, "too_close_to_tell": 1}, "mean_difference": -0.0833, "mean_absolute_difference_as_percent_of_the_mean_size": 2.3, "mean_absolute_difference_in_changes_between_members_as_percent_of_their_mean_size": 15.8}, "r²SCAN-D4 against ωB97M-V": {"on_each_member's_sign": {"agree": 3, "disagree": 0}, "on_each_pair's_order": {"agree": 2, "disagree": 0, "too_close_to_tell": 1}, "mean_difference": 0.01, "mean_absolute_difference_as_percent_of_the_mean_size": 1.2, "mean_absolute_difference_in_changes_between_members_as_percent_of_their_mean_size": 52.6}, "B2GP-PLYP-D3(BJ) against ωB97M-V": {"on_each_member's_sign": {"agree": 3, "disagree": 0}, "on_each_pair's_order": {"agree": 2, "disagree": 0, "too_close_to_tell": 1}, "mean_difference": -0.0333, "mean_absolute_difference_as_percent_of_the_mean_size": 0.9, "mean_absolute_difference_in_changes_between_members_as_percent_of_their_mean_size": 21.1}, "CCSD(T) against ωB97M-V": {"on_each_member's_sign": {"agree": 3, "disagree": 0}, "on_each_pair's_order": {"agree": 2, "disagree": 0, "too_close_to_tell": 1}, "mean_difference": -0.0967, "mean_absolute_difference_as_percent_of_the_mean_size": 2.6, "mean_absolute_difference_in_changes_between_members_as_percent_of_their_mean_size": 15.8}}}]}